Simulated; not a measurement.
{"formula": "Te", "space_group": "P3_121", "property": "point defect", "of": {"defect": "interstitial Te"}, "method": {"name": "HSE06 supercell at one k-point, with the atoms relaxed from where r²SCAN+rVV10 left them after a search in PBEsol, and corrected for its size, with r²SCAN+rVV10's changes of energy in a larger supercell of 117 atoms", "program": "VASP 6.6.1, with our DFT code for the band gap and the permittivities, our DFT code for the step to the valence-band top and the gap's change on relaxing, and pydefect 0.10.1 for the correction", "known_error": "This sort of defect wasn't checked systematically, but donors' levels deeper than 0.1 eV were 0.3 eV from measured ones on average, and anion vacancies' 0.5 eV; those tests had no larger supercell and no relaxation in the hybrid. Any check of this hybrid's levels against measurement, here or in the notes, used r²SCAN's step from the supercell's highest filled level to the valence-band top. None was repeated with the hybrid's own step, which is used here. That step is calculated in our DFT code, and is taken to be the same in VASP."}, "notes": ["Each charge's spin was chosen in PBEsol, at a k-point that splits degenerate levels, so a higher one may be the true one. Only the nearest neighbours are listed, so longer bonds may be left out.", "The remaining notes are on the crystal's structure and ground state.", "The ground state's two gaps alone don't show whether spin–orbit coupling has inverted the bands.", "With spin–orbit coupling a gap in r²SCAN+rVV10 is usually too narrow, unless the bands are inverted, so it needn't be nearer the real one than the gap without."], "caution": "Some of these results are doubtful; see the notes after them.", "values": {"host_band_gap_eV": 0.6, "stable_charges": [2, 0], "transition_levels": [{"charges": "+2/0", "above_valence_band_eV": 0.11, "below_conduction_band_eV": 0.49}]}, "structure": {"cell": {"a": 4.466, "c": 5.949}, "sites": [["Te", "3a", 0.2649, 0, "1/3"]], "relaxed_in": "r²SCAN+rVV10", "starting_structure": "a measured one from the Crystallography Open Database"}, "ground_state": {"method": "r²SCAN+rVV10", "program": "our DFT code", "energy_above_hull_meV_per_atom": 0, "magnetic_order": "none"}, "notes_on_the_results": {"notes": ["Charges from +2 to −2 were calculated, in a supercell of 54 atoms whose images lie 13.4 Å apart. There, at one mean-value k-point, away from Γ, VASP relaxed 14 defect structures with PBEsol, and then, with r²SCAN+rVV10, the best at each charge that the defect held. A relaxation stops, often at its first step in the second functional, once it is predicted to gain under 4 meV more in the first or 8 meV in the second, and that gain is counted. One that runs out of steps may have up to 50 meV left. The size correction (after Kumagai and Oba) uses a static permittivity of 38 to 54 by axis. Across a direct gap of only 0.34 eV that permittivity may be too large, and so the correction too small.", "VASP then relaxed the perfect cell and four of the defect's structures in HSE06, on the same lattice but without dispersion forces. The perfect cell's atoms moved by up to 0.04 Å, which gained 0.27 eV, and the defect's structures were given the same moves beforehand. The valence-band top is the perfect cell's highest level, moved by HSE06's own step from its k-point to the true top, and the gap of 0.6 eV is HSE06's by our DFT code. These values leave out spin–orbit coupling, which narrows the ground state's gap by 0.18 eV. The step from the perfect cell's highest filled level to the valence-band top is 0.35 eV, by two HSE06 runs in our DFT code: the relaxed perfect supercell at its one k-point, and the crystal's own cell on a k-mesh, with its atoms given that part of the supercell's moves which keeps the crystal's symmetry. Having only one k-point shifts that level, usually downwards through the exact exchange, and counting the step from it cancels that error.", "With r²SCAN+rVV10, VASP also relaxed the states that are stable or nearly so in a larger supercell, of 117 atoms whose images lie 17.2 Å apart, and corrected them likewise. That changed their energies by +0.04 eV at +2, +0.09 eV at +1 and +0.04 eV at 0. HSE06 wasn't run in that cell, and its energies at those charges are given the same changes.", "As the Fermi level rises through the gap, the defect's charge goes from +2 to 0. (+2/0) lies 0.11 eV above the valence-band top and 0.49 eV below the conduction-band bottom. It takes more than one electron at once (negative U), and there the charge +1 lies 0.14 eV higher. No negative state was found to be stable in the gap (though the crossing (0/−2) lies only 0.24 eV inside the conduction band).", "Counting from the valence-band top, the study from r²SCAN+rVV10's energies, in the same gap, has (+2/0) at 0.13 eV.", "At a charge of 0, it has 2 Te at 2.68 to 2.72 Å, and one Te atom has moved 1.2 Å away from it. At a charge of +2, it has 4 Te at 2.72 to 3.14 Å, and one Te atom has moved 0.9 Å away from it.", "The defect's own relaxation in HSE06 gained 0.07 eV at +2, 0.04 eV at +1, 0.06 eV at 0 and 0.19 eV at −2.", "The following capture's numbers are only for information, and aren't settled, since one of its two states isn't counted as stable. At a charge of +2 the defect can capture an electron from the conduction-band bottom, which frees 0.36 eV. The atoms then move, and give 0.52 eV to phonons, which is more than that, so it gives off no light. By the forces that set off that motion, the phonons' mean energy is 6 meV, and so the Huang–Rhys factor is 87. The two states' parabolas cross 0.01 eV up, which is the classical barrier to capture without light. Any error in HSE06's gap passes into these energies. This capture is at the level (+2/+1), 0.25 eV above the valence-band top and 0.36 eV below the conduction-band bottom. That isn't among the levels above, since the state at a charge of +1 misses being stable by 0.14 eV where it comes nearest. In that state, with one unpaired electron and 56% of the atoms' spin on four Te, it has 2 Te at 2.68 to 2.74 Å, and one Te atom has moved 1.1 Å away from it.", "That near the valence-band top, and at so high a charge, (+2/0) may not lie in the gap at all, given the error of the correction for the cell's size.", "The remaining notes are on the crystal's structure and ground state.", "Learned potentials relaxed some other structures of this formula and put them higher, and DFT didn't calculate them, so one may still be lower.", "In r²SCAN+rVV10, a gap as narrow as this crystal's is often half the real one, or less."]}, "run_times": {"this_property": ["Our DFT code, r²SCAN single point, 2 runs (3 atoms): 4 s (100 k-points) and 4 s (525 k-points) on 4 vCPUs.", "Our DFT code, r²SCAN single point with band energies, 5 runs (3 atoms): from 6 s (288 k-points, bands at 14 k-points) to 12 s (288 k-points, bands at 132 k-points) on 4 vCPUs, summing to 43 s.", "Our DFT code, HSE06 single point with band energies (3 atoms, 144 k-points, bands at 3 k-points): 27 s on 16 vCPUs (AMD EPYC).", "Our DFT code, r²SCAN DFPT Γ-point phonons, permittivity and Born charges with their ground state (3 atoms, 525 k-points, 972-point k-mesh for the density and further k-points of its own for the field's response): 2.9 min on 4 vCPUs (Intel Xeon Platinum 8259CL).", "pydefect, finite-size charge corrections, 20 runs: 2 to 3 s each on 4 vCPUs (AMD EPYC), summing to 45 s.", "Our DFT code, HSE06 single point of the perfect supercell for the step to the valence-band top (54 atoms, 1 k-point): 19 s on 16 vCPUs (Intel Xeon).", "Our DFT code, HSE06 single point with band edges, on the relaxed atoms, for the step to the valence-band top (3 atoms, 245 k-points): 10 s on 16 vCPUs (Intel Xeon).", "Our DFT code, HSE06 single point with band edges for the step to the valence-band top (3 atoms, 245 k-points): 51 s on 16 vCPUs (Intel Xeon).", "Its runs, timed or not, include those on the perfect crystal, and the semilocal search for the defect's structures."]}}